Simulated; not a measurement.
{"material": "amorphous WO₃", "defect": "Cr in place of W", "method": "These results are calculated by density functional theory, in the hybrid HSE06 unless a key names another functional. The film is modelled by 6 periodic cells, with no surface, which were chosen from 7 for a low energy and a wide gap. First the learned potential PET-MAD-S 1.6 quenched them from the melt at about 70 K/ps, with springs to keep hot anions from pairing. r²SCAN then aged each by keeping whichever of over 100 local disturbances lowered it, and r²SCAN+rVV10 relaxed it to zero stress. Plain r²SCAN then relaxed its atoms once more. Each site is a random W atom of a cell. The film only relaxes about the defect, and isn't melted or annealed with it, so an impurity that was there during growth may be bonded otherwise. Our plane-wave PAW DFT code relaxed each charge at fixed volume and spin, first in r²SCAN (500 eV) from distorted starts and from the neighbouring charges' structures, and then in HSE06 (450 eV) from the best of those, at Γ. Spin–orbit coupling and zero-point motion are left out. Charged cells have Kumagai and Oba's correction, and vertical levels that of Gake et al., both in our own code, with the film's dielectric constants from perturbation theory in r²SCAN, at Γ in one to three of its cells.", "known_error": "In our tests, mostly on vacancies, H and main-group guests in oxides and nitrides, a site's thermodynamic level in HSE06 moved by 0.05 eV in VASP at the same structures (root mean square), by 0.2 in a cell four times as large, and by 0.2 with 60% more starts, which moved a mean of six sites by 0.1. Most hardly moved, and a few by 1 eV or more. Those starts moved HSE06's vertical levels by 0.4 eV, and formation energies in both HSE06 and r²SCAN by 0.2, apart from two sites in Si₃N₄. Where we compared them, HSE06's gaps of such cells lay from about 1.5 eV under measured ones (SiO₂ and AlN) to about 1 over (Nb₂O₅), so whether a level near an edge is in a real film's gap isn't settled.", "check_against_measurements": "In HSE06, eleven vertical levels in amorphous oxides were 0.9 eV from measured absorption, photoemission and detrapping energies (root mean square), which misses our bar of 0.6, though an absorption also has the attraction that these leave out. The error in a change was 1.2 eV, against 2.1 for predicting none. HSE06's thermodynamic levels in two silicate glasses failed against redox potentials in melts: under 80% of pairs were in order, and changes were worse than predicting none. A melt compensates each charge and these cells don't, and the errors follow the defect's charge, by about 1 eV for each unit.", "definitions": "A level is the Fermi level at which two relaxed charges are equal in energy, whatever barrier lies between them. A vertical level keeps the atoms of its first charge, and has no attraction between electron and hole. Each method's edges are its own highest filled and lowest empty levels of the same cell with nothing added. They can be tail states, and they and the film's own traps can lie on the miscoordinated atoms that a fast quench leaves. U is the level at which a charge gains an electron less that at which it loses one. It is given only at sites where every carrier is on or beside the defect, and the spin on the Cr changes in both steps with no bond between anions made or broken, so its mean needn't be the difference of the mean levels. A carrier counts as spread if under about half of it lies in a sphere of 15 atoms' volume. So small a cell can't hold a shallow, hydrogen-like state. A state with no unpaired electron is spin-restricted. Each method has its own state of each charge, which is the lowest that it found, except that one with a spread carrier has to be 0.7 eV lower to count, and one with a carrier trapped elsewhere 0.5 eV. Charges that weren't tried can be lower, as the film itself can trap further carriers. A bond is any contact within 0.45 Å of the covalent radii's sum that no third atom bridges at over 80°. Formation energies have the Fermi level at the method's own valence edge, and exchange atoms with bcc Cr and bcc W. They leave out what the glass itself gained, where undoing the defect shows a gain. If the Cr held all the change, its formal valence would be the charge plus 6. An atom's spin or share is that in its Voronoi cell.", "charges_tried": ["+1", "0", "−1", "−2", "−3", "−4"], "site": "4 of 6", "place_angstrom": [1.13, 11.89, 7.05], "bonds_of_the_W_that_was_there_in_r2scan": "O at 1.75, O at 1.80, O at 1.81, O at 2.10, O at 2.11, O at 2.11 Å", "the_host_cells_atoms_by_number_of_bonds_in_r2scan": {"O": {"1": 19, "2": 57, "3": 5}, "W": {"4": 2, "5": 10, "6": 15}}, "structure_before_relaxing_made_from_the_r2scan_host": {"lattice_angstrom": [[11.431, 1.325, -2.055], [1.124, 13.928, 0.415], [-1.978, 0.511, 13.514]], "positions_angstrom": {"O1": [3.2, 6.25, 3.5], "O2": [7.05, 8.84, 0.23], "O3": [9.49, 2.51, 4.41], "O4": [0.54, 2.2, 6.27], "O5": [6.34, 2.39, -1.17], "O6": [10.69, 13.88, 4.27], "O7": [8.64, 14.05, 0.04], "O8": [5.62, 5.25, 11.25], "O9": [0.98, 9.41, 4.62], "O10": [8.27, 1.35, 2.01], "O11": [3.56, 6.27, 8.43], "O12": [8.55, 11.13, 5.32], "O13": [7.26, 13.14, 9.06], "O14": [10.4, 10.38, 7.37], "O15": [6.37, 2.67, 10.23], "O16": [5.33, 1.61, 7.97], "O17": [4.33, 9.61, 0.04], "O18": [4.48, 1.86, 2.09], "O19": [3.82, 9.11, 11.07], "O20": [3.67, 11.25, 3.36], "O21": [5.76, 5.22, 2.84], "O22": [-1.03, 11.6, 11.12], "O23": [11.24, 13.14, 6.63], "O24": [1.69, 2.3, 2.77], "O25": [0.17, 7.89, 0.88], "O26": [0.58, 6.69, 4.61], "O27": [1.44, 10.35, 10.63], "O28": [2.45, 7.39, 6.14], "O29": [1.41, 13.64, 7.34], "O30": [6.01, 12.01, 4.44], "O31": [4.66, 12.46, 0.79], "O32": [6.53, 11.62, 7.15], "O33": [4.87, 10.56, 9.06], "O34": [4.22, 13.76, 3.25], "O35": [3.7, 3.9, 9.62], "O36": [6.01, 10.63, 2.2], "O37": [5.68, 4.47, 7.84], "O38": [2.9, 1.15, 5.2], "O39": [2.17, 9.23, 2.4], "O40": [11.5, 11.4, 4.9], "O41": [1.48, 4.35, 5.12], "O42": [3.83, 5.21, 6.0], "O43": [-1.5, 8.32, 5.34], "O44": [10.07, 16.51, 0.05], "O45": [10.23, 1.67, 7.07], "O46": [4.93, 12.65, 12.96], "O47": [3.14, -0.08, 7.71], "O48": [6.78, 2.59, 3.75], "O49": [1.82, 11.63, 5.4], "O50": [3.94, 4.29, 1.57], "O51": [3.28, 2.9, 7.21], "O52": [2.55, 8.77, 8.72], "O53": [7.66, 11.94, 13.48], "O54": [3.45, 11.89, 10.87], "O55": [3.1, 14.53, 11.92], "O56": [1.32, 12.4, 12.23], "O57": [5.68, 14.54, 10.8], "O58": [2.41, 15.31, 9.29], "O59": [2.36, 11.25, 8.11], "O60": [0.99, 11.76, 2.71], "O61": [1.59, 10.38, 0.25], "O62": [7.95, 1.19, 8.62], "O63": [6.45, 11.77, 10.97], "O64": [7.92, 1.33, 5.91], "O65": [0.25, 7.52, 7.42], "O66": [6.55, 3.11, 1.23], "O67": [6.94, -0.07, 11.0], "O68": [8.9, 12.85, 7.01], "O69": [6.73, 13.31, 2.24], "O70": [5.19, 7.74, 2.18], "O71": [1.44, 5.14, 7.63], "O72": [2.03, 8.49, -1.16], "O73": [3.29, 6.58, 13.56], "O74": [4.15, 3.15, 4.1], "O75": [2.82, 6.93, 0.98], "O76": [1.2, 6.7, 9.9], "O77": [-1.05, 4.84, 6.06], "O78": [6.34, 14.09, 6.29], "O79": [-0.59, 3.18, 8.2], "O80": [7.76, 10.2, 9.12], "O81": [8.13, 13.72, 4.56], "W82": [-0.1, 1.39, 7.91], "W83": [6.54, 11.37, 9.06], "W84": [9.46, 15.22, 4.28], "W85": [5.48, 3.41, 2.76], "W86": [3.16, 12.92, 12.4], "W87": [1.75, 8.44, 0.72], "W88": [5.01, 3.72, 10.87], "W89": [3.12, 1.65, 3.37], "W90": [6.05, 0.86, 9.54], "W91": [7.59, 1.82, 0.3], "W92": [2.4, 5.95, 5.01], "W93": [10.13, 11.55, 6.18], "W94": [0.28, 10.89, 12.04], "W95": [0.15, 8.14, 5.63], "W96": [5.65, 9.17, 1.14], "W97": [1.84, 7.11, 8.4], "W98": [6.77, 12.91, 12.43], "W99": [3.19, 10.18, 9.94], "W100": [3.9, 1.12, 6.79], "W101": [1.99, 10.71, 3.57], "W102": [5.31, 12.41, 2.5], "W103": [9.91, 14.45, 7.63], "W104": [0.3, 4.03, 6.68], "W105": [4.0, 4.58, 7.75], "W106": [4.41, 6.02, 1.5], "W107": [7.2, 12.54, 5.62], "Cr108": [1.13, 11.89, 7.05]}}, "gap_in_hse06_ev": 3.85, "gap_in_r2scan_ev": 2.79, "levels": [{"charges": "+1/0", "above_valence_edge_in_hse06_ev": 1.73, "below_conduction_edge_in_hse06_ev": 2.13, "above_valence_edge_in_r2scan_ev": 0.36}, {"charges": "0/−1", "above_valence_edge_in_hse06_ev": 1.72, "below_conduction_edge_in_hse06_ev": 2.13, "above_valence_edge_in_r2scan_ev": 1.36}, {"charges": "−1/−2", "above_valence_edge_in_hse06_ev": 2.25, "below_conduction_edge_in_hse06_ev": 1.61, "above_valence_edge_in_r2scan_ev": 1.89}, {"charges": "−2/−3", "above_valence_edge_in_hse06_ev": 2.83, "below_conduction_edge_in_hse06_ev": 1.02, "above_valence_edge_in_r2scan_ev": 2.39}, {"charges": "−3/−4", "above_valence_edge_in_hse06_ev": 3.26, "below_conduction_edge_in_hse06_ev": 0.59, "above_valence_edge_in_r2scan_ev": 2.41, "notes_on_hse06": ["Here a carrier lies mainly on the film's atoms beyond the defect's first neighbours at charge −4, in a trap that the film has anyway or that the defect made."]}, {"charges": "+1/−1", "above_valence_edge_in_hse06_ev": 1.72, "below_conduction_edge_in_hse06_ev": 2.13, "above_valence_edge_in_r2scan_ev": 0.86}], "vertical_levels": [{"from_charge": "+1", "to_charge": "0", "above_valence_edge_in_hse06_ev": 3.72, "below_conduction_edge_in_hse06_ev": 0.14}, {"from_charge": "0", "to_charge": "−1", "above_valence_edge_in_hse06_ev": 3.84, "below_conduction_edge_in_hse06_ev": 0.02}, {"from_charge": "−1", "to_charge": "0", "above_valence_edge_in_hse06_ev": 0.04, "below_conduction_edge_in_hse06_ev": 3.82}, {"from_charge": "−1", "to_charge": "−2", "above_valence_edge_in_hse06_ev": 3.59, "below_conduction_edge_in_hse06_ev": 0.26}, {"from_charge": "−2", "to_charge": "−1", "above_valence_edge_in_hse06_ev": 1.13, "below_conduction_edge_in_hse06_ev": 2.72}, {"from_charge": "−2", "to_charge": "−3", "above_valence_edge_in_hse06_ev": 4.34, "below_conduction_edge_in_hse06_ev": -0.49, "notes_on_hse06": ["Here it lies within the conduction band."]}, {"from_charge": "−3", "to_charge": "−2", "above_valence_edge_in_hse06_ev": 1.6, "below_conduction_edge_in_hse06_ev": 2.26}], "u_by_charge_in_hse06_ev": {"−1": 0.53, "−2": 0.59}, "gained_by_the_glass_itself_in_hse06_ev": 1.07, "gained_by_the_glass_itself_in_r2scan_ev": 0.94, "states_in_hse06": [{"charge": "+1", "unpaired_electrons": 1, "carriers": "on or beside the defect", "lowest_of_the_charges_tried_at_fermi_levels": "below 1.72 eV", "formation_energy_in_r2scan_ev": 3.1, "correction_included_in_hse06_ev": -0.07, "bonds_of_the_added_Cr": "O at 1.55, O at 1.78, O at 1.83, O at 1.85, O at 2.00 Å", "new_bonds_between_anions": ["O9–O49 at 1.39 Å"], "atoms_with_most_spin": [{"atom": "Cr108", "spin": 1.1}, {"atom": "O59", "spin": -0.14, "from_the_added_atom_angstrom": 1.6, "bonds": "Cr at 1.55, W at 2.51 Å"}], "other_minima": [{"uncorrected_energy_over_this_in_hse06_ev": 1.07, "unpaired_electrons": 1}], "unpaired_electrons_tried_in_either_method": [1], "starts": {"HSE06": 3, "r²SCAN": 22}, "largest_force_ev_per_angstrom": 0.051, "relaxed_positions_of_atoms_that_moved_over_0.15_angstrom": {"O1": [3.14, 6.09, 3.41], "O2": [6.88, 9.4, 0.39], "O3": [9.22, 2.13, 3.87], "O4": [0.79, 2.68, 6.55], "O5": [7.18, 2.94, -1.27], "O6": [9.82, 13.34, 4.31], "O7": [8.78, 14.31, -0.12], "O8": [6.92, 5.32, 10.95], "O9": [2.34, 10.49, 5.84], "O10": [7.63, 0.95, 2.05], "O11": [3.32, 6.16, 8.62], "O12": [8.05, 11.32, 4.93], "O13": [7.53, 13.07, 9.06], "O14": [9.98, 9.98, 6.43], "O15": [7.02, 2.6, 10.2], "O16": [5.63, 1.61, 8.01], "O17": [4.13, 9.49, 0.01], "O18": [4.27, 1.83, 2.21], "O19": [4.02, 9.11, 11.3], "O20": [3.06, 11.45, 3.29], "O21": [5.72, 5.17, 2.69], "O22": [-0.98, 11.21, 11.04], "O23": [11.63, 11.99, 5.62], "O24": [1.47, 2.34, 3.15], "O25": [0.25, 7.77, 0.98], "O26": [0.67, 7.26, 4.11], "O27": [1.61, 10.25, 10.7], "O28": [2.89, 8.38, 4.8], "O29": [1.28, 13.88, 7.09], "O30": [5.39, 11.9, 4.76], "O31": [4.48, 12.63, 0.88], "O32": [6.7, 11.3, 7.29], "O33": [5.04, 10.65, 9.27], "O34": [4.0, 13.84, 3.47], "O35": [4.76, 4.28, 9.37], "O36": [5.33, 10.53, 2.48], "O37": [6.03, 5.34, 7.27], "O38": [3.11, 1.4, 5.39], "O39": [2.46, 8.94, 2.35], "O40": [10.24, 10.32, 3.76], "O41": [1.29, 5.08, 5.3], "O42": [3.69, 5.95, 6.08], "O43": [-2.07, 7.44, 3.57], "O44": [10.33, 16.52, 0.98], "O45": [10.45, 0.18, 6.67], "O46": [4.83, 13.07, 12.98], "O47": [2.92, 0.93, 8.2], "O48": [6.52, 2.56, 3.78], "O49": [1.88, 11.79, 6.01], "O50": [3.93, 4.2, 1.38], "O51": [4.02, 3.33, 6.96], "O52": [2.93, 9.09, 8.73], "O53": [7.36, 12.12, 13.65], "O54": [3.53, 11.89, 11.13], "O55": [2.77, 14.58, 11.85], "O57": [6.02, 14.71, 10.78], "O58": [0.03, 15.59, 8.88], "O59": [2.59, 11.85, 8.49], "O60": [0.56, 10.33, 3.75], "O61": [1.59, 10.21, 0.24], "O62": [8.27, 0.99, 8.61], "O63": [6.45, 11.94, 11.05], "O64": [8.01, 1.19, 5.9], "O65": [1.4, 7.38, 6.8], "O66": [6.38, 3.0, 1.19], "O67": [7.12, -0.13, 11.07], "O68": [9.15, 12.54, 6.77], "O69": [6.45, 12.99, 2.57], "O70": [5.26, 7.59, 1.96], "O71": [0.16, 4.94, 7.98], "O72": [2.05, 8.32, -1.2], "O73": [3.38, 6.38, 13.33], "O74": [3.95, 3.39, 4.02], "O75": [2.9, 6.78, 0.79], "O76": [0.87, 7.32, 9.59], "O77": [-1.19, 5.93, 5.74], "O78": [5.82, 13.61, 6.93], "O79": [-1.52, 3.3, 6.22], "O80": [7.89, 10.17, 9.5], "O81": [7.37, 13.9, 4.93], "W82": [-0.72, 1.56, 6.83], "W83": [6.74, 11.35, 9.21], "W84": [8.94, 14.84, 4.27], "W85": [5.31, 3.4, 2.76], "W86": [3.0, 13.06, 12.51], "W88": [5.95, 3.97, 10.7], "W89": [2.99, 1.74, 3.57], "W90": [6.47, 0.79, 9.62], "W91": [7.66, 1.95, 0.4], "W92": [2.44, 6.61, 4.87], "W93": [9.96, 11.29, 5.38], "W94": [0.33, 10.68, 12.04], "W95": [-0.96, 7.46, 4.82], "W96": [5.41, 9.23, 1.2], "W97": [2.08, 7.5, 8.43], "W98": [6.66, 13.1, 12.49], "W99": [3.42, 10.23, 10.22], "W100": [4.07, 1.31, 7.05], "W101": [2.21, 10.04, 3.91], "W102": [4.87, 12.41, 2.65], "W103": [9.88, 14.04, 7.54], "W104": [-0.05, 4.41, 6.39], "W105": [4.42, 4.97, 7.55], "W106": [4.48, 5.89, 1.25], "W107": [6.75, 12.34, 5.74], "Cr108": [1.31, 12.14, 7.65]}}, {"charge": "0", "unpaired_electrons": 0, "formation_energy_in_r2scan_ev": 3.46, "bonds_of_the_added_Cr": "O at 1.54, O at 1.56, O at 1.78, O at 1.89, O at 2.18, O at 2.41 Å", "other_minima": [{"uncorrected_energy_over_this_in_hse06_ev": 0.47, "unpaired_electrons": 0}, {"uncorrected_energy_over_this_in_hse06_ev": 1.51, "unpaired_electrons": 0}], "unpaired_electrons_tried_in_either_method": [0], "starts": {"HSE06": 4, "r²SCAN": 18}, "largest_force_ev_per_angstrom": 0.026, "relaxed_positions_of_atoms_that_moved_over_0.15_angstrom": {"O1": [3.55, 6.05, 3.16], "O2": [7.46, 9.13, 0.63], "O3": [9.19, 2.71, 4.1], "O4": [1.04, 2.78, 7.01], "O5": [6.66, 2.58, -1.26], "O6": [10.52, 14.05, 4.59], "O8": [6.21, 5.29, 11.22], "O9": [0.82, 9.49, 4.65], "O10": [8.0, 1.13, 2.1], "O11": [3.77, 6.49, 8.62], "O12": [8.26, 11.19, 5.07], "O13": [7.41, 13.13, 9.1], "O14": [9.98, 10.2, 7.22], "O15": [6.67, 2.65, 10.3], "O16": [5.47, 1.66, 8.1], "O17": [4.87, 9.93, -0.1], "O18": [4.35, 1.78, 2.14], "O20": [3.33, 11.12, 3.49], "O21": [5.85, 5.16, 2.55], "O22": [-1.17, 11.27, 10.92], "O23": [11.51, 12.21, 5.96], "O24": [1.55, 2.27, 2.91], "O25": [0.19, 7.43, 0.43], "O26": [1.18, 7.01, 4.03], "O27": [1.5, 10.24, 10.49], "O28": [3.56, 8.31, 4.56], "O29": [1.14, 14.16, 7.27], "O30": [5.7, 12.04, 4.66], "O31": [4.4, 12.31, 0.98], "O32": [6.65, 11.51, 7.24], "O33": [4.94, 10.71, 9.13], "O34": [4.02, 13.75, 3.42], "O35": [4.27, 4.14, 9.44], "O36": [5.77, 10.53, 2.51], "O37": [6.02, 5.02, 7.54], "O38": [3.04, 1.37, 5.28], "O39": [2.09, 8.86, 2.1], "O40": [10.6, 10.09, 4.55], "O41": [1.66, 4.7, 5.04], "O42": [3.92, 5.88, 6.03], "O43": [-1.44, 7.83, 4.08], "O44": [10.21, 16.43, 0.41], "O45": [10.24, 0.57, 6.93], "O47": [2.95, 0.63, 7.97], "O48": [6.57, 2.64, 3.77], "O49": [1.55, 11.9, 6.06], "O50": [4.03, 4.17, 1.27], "O51": [3.86, 3.29, 6.97], "O52": [2.89, 9.09, 8.55], "O53": [7.5, 11.95, 13.58], "O54": [3.44, 11.81, 11.02], "O55": [2.84, 14.3, 12.16], "O56": [1.18, 12.16, 12.2], "O58": [-0.04, 16.02, 9.11], "O59": [2.27, 12.08, 8.4], "O60": [0.77, 11.32, 2.53], "O61": [1.54, 10.01, 0.0], "O62": [8.09, 1.12, 8.76], "O65": [1.76, 7.63, 6.46], "O66": [6.46, 2.95, 1.2], "O68": [8.98, 12.78, 6.72], "O69": [6.44, 13.14, 2.38], "O70": [5.26, 7.66, 1.77], "O71": [1.64, 5.33, 7.72], "O72": [2.16, 8.25, -1.45], "O73": [3.46, 6.39, 13.23], "O74": [3.98, 3.34, 3.93], "O75": [2.93, 6.72, 0.65], "O76": [0.92, 7.37, 9.26], "O77": [-0.36, 6.14, 6.0], "O78": [6.19, 13.94, 6.62], "O79": [-1.06, 3.69, 6.33], "O80": [7.79, 10.19, 9.35], "O81": [7.81, 13.84, 4.64], "W82": [-0.68, 1.97, 7.1], "W84": [9.19, 15.16, 4.36], "W86": [3.01, 12.71, 12.63], "W87": [1.73, 8.08, 0.36], "W88": [5.42, 3.86, 10.81], "W90": [6.22, 0.85, 9.67], "W92": [2.94, 6.73, 4.62], "W93": [10.01, 11.21, 5.88], "W94": [0.21, 10.69, 11.79], "W95": [-0.13, 7.81, 5.13], "W96": [5.88, 9.26, 1.19], "W97": [2.21, 7.41, 8.19], "W99": [3.34, 10.2, 10.05], "W100": [4.03, 1.37, 6.92], "W101": [1.81, 10.23, 3.28], "W102": [5.01, 12.32, 2.71], "W103": [9.7, 14.29, 7.64], "W104": [0.64, 4.59, 6.42], "W105": [4.35, 4.96, 7.6], "W106": [4.57, 5.88, 1.17], "W107": [7.05, 12.48, 5.69], "Cr108": [1.08, 12.38, 7.44]}}, {"charge": "−1", "unpaired_electrons": 1, "carriers": "on or beside the defect", "lowest_of_the_charges_tried_at_fermi_levels": "above 1.72 eV and below 2.25 eV", "formation_energy_in_r2scan_ev": 4.82, "correction_included_in_hse06_ev": 0.1, "bonds_of_the_added_Cr": "O at 1.54, O at 1.80, O at 1.89, O at 1.92, O at 2.07, O at 2.14 Å", "atoms_with_most_spin": [{"atom": "Cr108", "spin": 1.12}, {"atom": "O59", "spin": -0.26, "from_the_added_atom_angstrom": 1.5, "bonds": "Cr at 1.54 Å"}], "unpaired_electrons_tried_in_either_method": [1], "starts": {"HSE06": 2, "r²SCAN": 18}, "largest_force_ev_per_angstrom": 0.017, "relaxed_positions_of_atoms_that_moved_over_0.15_angstrom": {"O1": [4.08, 6.58, 3.54], "O2": [7.74, 9.64, 1.01], "O3": [9.28, 2.46, 4.13], "O4": [1.1, 2.55, 7.38], "O5": [6.8, 2.58, -1.29], "O6": [10.51, 13.81, 4.44], "O8": [6.34, 5.23, 11.06], "O9": [0.49, 9.21, 4.65], "O10": [7.99, 1.05, 2.06], "O11": [3.73, 6.33, 8.87], "O12": [8.03, 11.0, 5.02], "O13": [7.39, 13.06, 9.0], "O14": [9.8, 9.86, 7.09], "O15": [6.83, 2.55, 10.21], "O16": [5.58, 1.66, 8.0], "O17": [5.15, 10.0, -0.06], "O19": [4.0, 8.94, 11.27], "O20": [3.21, 11.45, 3.51], "O21": [6.05, 5.18, 2.61], "O22": [-1.12, 10.98, 10.91], "O23": [11.37, 11.72, 5.64], "O24": [1.64, 2.48, 2.8], "O25": [0.27, 7.67, 1.0], "O26": [1.47, 6.81, 4.21], "O27": [1.52, 10.04, 10.66], "O28": [3.41, 8.82, 4.97], "O29": [1.25, 13.84, 7.1], "O30": [5.55, 12.13, 4.67], "O31": [4.41, 12.36, 0.9], "O34": [3.99, 13.93, 3.32], "O35": [4.33, 3.96, 9.46], "O36": [5.57, 10.58, 2.63], "O37": [5.99, 5.06, 7.65], "O38": [3.03, 1.4, 5.25], "O39": [1.95, 9.31, 2.55], "O40": [10.19, 9.58, 4.41], "O41": [1.65, 4.09, 5.08], "O42": [3.94, 6.1, 6.25], "O43": [-1.25, 7.19, 3.88], "O44": [10.29, 16.42, 0.47], "O45": [10.33, 0.03, 6.61], "O47": [3.05, 0.6, 7.92], "O49": [1.49, 11.45, 5.72], "O50": [4.02, 4.44, 1.56], "O51": [3.92, 3.3, 6.95], "O52": [2.85, 8.79, 8.75], "O54": [3.43, 11.7, 10.98], "O55": [2.82, 14.21, 12.0], "O56": [1.22, 12.04, 12.25], "O57": [5.9, 14.58, 10.74], "O58": [0.02, 15.47, 9.14], "O59": [2.21, 11.61, 8.19], "O60": [0.52, 11.64, 3.18], "O61": [1.41, 10.19, 0.16], "O62": [8.23, 0.85, 8.63], "O64": [7.94, 1.15, 5.95], "O65": [1.64, 7.59, 6.63], "O66": [6.51, 2.98, 1.17], "O68": [8.96, 12.49, 6.67], "O69": [6.39, 13.15, 2.4], "O70": [5.76, 7.73, 1.83], "O71": [1.86, 5.15, 7.71], "O72": [2.37, 8.31, -0.92], "O73": [3.26, 6.58, 13.35], "O74": [4.14, 3.36, 4.0], "O75": [3.06, 7.11, 1.23], "O76": [0.79, 7.08, 9.36], "O77": [-0.19, 5.83, 6.05], "O78": [6.24, 13.97, 6.56], "O79": [-0.89, 3.28, 6.28], "O80": [7.7, 10.1, 9.25], "O81": [7.83, 13.7, 4.62], "W82": [-0.48, 1.58, 7.16], "W84": [9.25, 15.01, 4.32], "W86": [3.08, 12.65, 12.55], "W87": [1.75, 8.45, 0.96], "W88": [5.57, 3.76, 10.74], "W89": [3.07, 1.82, 3.38], "W90": [6.29, 0.79, 9.49], "W92": [3.13, 7.13, 4.88], "W93": [9.81, 10.81, 5.71], "W94": [0.22, 10.57, 11.97], "W95": [-0.14, 7.55, 5.07], "W96": [6.09, 9.43, 1.32], "W97": [2.1, 7.12, 8.31], "W99": [3.32, 9.97, 10.15], "W100": [4.06, 1.37, 6.83], "W101": [1.64, 10.71, 4.0], "W102": [4.89, 12.41, 2.66], "W103": [9.78, 13.92, 7.54], "W104": [0.7, 4.28, 6.46], "W105": [4.32, 4.94, 7.71], "W106": [4.64, 6.11, 1.42], "W107": [6.96, 12.42, 5.64], "Cr108": [0.97, 11.98, 7.36]}}, {"charge": "−2", "unpaired_electrons": 2, "carriers": "on or beside the defect", "lowest_of_the_charges_tried_at_fermi_levels": "above 2.25 eV and below 2.83 eV", "formation_energy_in_r2scan_ev": 6.71, "correction_included_in_hse06_ev": 0.27, "bonds_of_the_added_Cr": "O at 1.64, O at 1.92, O at 1.93, O at 1.93, O at 2.13, O at 2.17 Å", "atoms_with_most_spin": [{"atom": "Cr108", "spin": 1.99}, {"atom": "O59", "spin": -0.12, "from_the_added_atom_angstrom": 1.6, "bonds": "Cr at 1.64, W at 2.23 Å"}], "other_minima": [{"uncorrected_energy_over_this_in_hse06_ev": 0.06, "unpaired_electrons": 2}], "unpaired_electrons_tried_in_either_method": [0, 2], "starts": {"HSE06": 3, "r²SCAN": 18}, "largest_force_ev_per_angstrom": 0.031, "relaxed_positions_of_atoms_that_moved_over_0.15_angstrom": {"O1": [4.08, 6.57, 3.51], "O2": [7.73, 9.53, 0.79], "O3": [9.37, 2.43, 4.17], "O4": [1.14, 2.56, 7.45], "O5": [6.79, 2.6, -1.28], "O6": [10.61, 13.78, 4.4], "O8": [6.3, 5.25, 11.06], "O9": [0.52, 9.16, 4.64], "O10": [8.07, 1.08, 2.05], "O11": [3.75, 6.37, 8.84], "O12": [8.07, 10.99, 5.02], "O13": [7.4, 13.09, 9.0], "O14": [9.8, 9.84, 7.15], "O15": [6.81, 2.59, 10.2], "O16": [5.6, 1.68, 7.99], "O17": [5.1, 10.03, -0.11], "O20": [3.33, 11.38, 3.49], "O21": [6.07, 5.18, 2.63], "O22": [-1.21, 10.99, 11.0], "O23": [11.39, 11.68, 5.7], "O24": [1.7, 2.47, 2.76], "O25": [0.28, 7.65, 1.04], "O26": [1.47, 6.76, 4.2], "O27": [1.41, 10.15, 10.63], "O28": [3.39, 8.8, 4.95], "O29": [1.32, 13.82, 7.24], "O30": [5.62, 12.12, 4.64], "O31": [4.41, 12.37, 0.92], "O34": [4.02, 13.92, 3.33], "O35": [4.29, 3.97, 9.46], "O36": [5.72, 10.6, 2.55], "O37": [5.98, 5.04, 7.65], "O38": [3.04, 1.4, 5.24], "O39": [2.05, 9.23, 2.56], "O40": [10.24, 9.54, 4.45], "O41": [1.67, 4.04, 5.07], "O42": [3.96, 6.08, 6.21], "O43": [-1.27, 7.17, 3.93], "O44": [10.31, 16.43, 0.41], "O45": [10.36, -0.01, 6.76], "O46": [4.85, 12.77, 12.92], "O47": [3.11, 0.55, 7.9], "O49": [1.68, 11.32, 5.76], "O50": [4.06, 4.4, 1.56], "O51": [3.93, 3.29, 6.94], "O52": [2.76, 8.81, 8.71], "O55": [2.75, 14.3, 12.08], "O56": [1.15, 12.09, 12.3], "O57": [5.89, 14.62, 10.73], "O58": [0.05, 15.47, 9.21], "O59": [2.34, 11.43, 8.32], "O60": [0.64, 11.6, 3.27], "O61": [1.39, 10.17, 0.21], "O62": [8.22, 0.89, 8.66], "O64": [8.02, 1.12, 5.94], "O65": [1.66, 7.54, 6.6], "O68": [9.0, 12.47, 6.68], "O69": [6.41, 13.18, 2.38], "O70": [5.72, 7.75, 1.78], "O71": [1.93, 5.12, 7.69], "O72": [2.39, 8.34, -0.92], "O73": [3.31, 6.52, 13.34], "O74": [4.2, 3.34, 4.02], "O75": [3.07, 7.04, 1.17], "O76": [0.79, 7.01, 9.33], "O77": [-0.16, 5.79, 6.07], "O78": [6.3, 14.0, 6.51], "O79": [-0.84, 3.24, 6.31], "O80": [7.62, 10.08, 9.25], "O81": [7.92, 13.68, 4.59], "W82": [-0.42, 1.55, 7.24], "W84": [9.35, 14.98, 4.32], "W86": [3.03, 12.71, 12.54], "W87": [1.77, 8.42, 0.98], "W88": [5.54, 3.78, 10.74], "W89": [3.12, 1.8, 3.37], "W90": [6.3, 0.81, 9.49], "W92": [3.13, 7.1, 4.85], "W93": [9.84, 10.78, 5.76], "W94": [0.18, 10.6, 12.01], "W95": [-0.12, 7.53, 5.09], "W96": [6.1, 9.42, 1.22], "W97": [2.11, 7.12, 8.29], "W100": [4.09, 1.36, 6.81], "W101": [1.78, 10.66, 4.08], "W102": [4.93, 12.4, 2.65], "W103": [9.8, 13.91, 7.59], "W104": [0.74, 4.25, 6.46], "W105": [4.3, 4.94, 7.69], "W106": [4.66, 6.08, 1.4], "W107": [7.02, 12.42, 5.63], "Cr108": [1.03, 11.93, 7.46]}}, {"charge": "−3", "unpaired_electrons": 3, "carriers": "on or beside the defect", "lowest_of_the_charges_tried_at_fermi_levels": "above 2.83 eV and below 3.26 eV", "formation_energy_in_r2scan_ev": 9.1, "correction_included_in_hse06_ev": 0.6, "bonds_of_the_added_Cr": "O at 1.83, O at 1.94, O at 1.99, O at 2.01, O at 2.08, O at 2.14 Å", "atoms_with_most_spin": [{"atom": "Cr108", "spin": 2.73}], "unpaired_electrons_tried_in_either_method": [1, 3], "starts": {"HSE06": 2, "r²SCAN": 17}, "largest_force_ev_per_angstrom": 0.032, "relaxed_positions_of_atoms_that_moved_over_0.15_angstrom": {"O1": [4.04, 6.56, 3.47], "O2": [7.72, 9.49, 0.75], "O3": [9.35, 2.43, 4.21], "O4": [1.15, 2.59, 7.49], "O5": [6.8, 2.63, -1.28], "O6": [10.6, 13.77, 4.42], "O8": [6.3, 5.28, 11.03], "O9": [0.5, 9.13, 4.62], "O10": [8.08, 1.1, 2.06], "O11": [3.75, 6.38, 8.81], "O12": [8.09, 10.99, 4.98], "O13": [7.44, 13.1, 9.0], "O14": [9.76, 9.79, 7.17], "O15": [6.81, 2.61, 10.2], "O16": [5.61, 1.68, 8.0], "O17": [5.1, 10.05, -0.12], "O19": [3.92, 9.29, 10.88], "O20": [3.34, 11.34, 3.47], "O21": [6.05, 5.18, 2.63], "O22": [-1.25, 11.01, 11.03], "O23": [11.39, 11.58, 5.75], "O25": [0.25, 7.61, 1.02], "O26": [1.45, 6.73, 4.18], "O27": [1.36, 10.22, 10.65], "O28": [3.37, 8.79, 4.92], "O29": [1.37, 13.88, 7.24], "O30": [5.62, 12.09, 4.66], "O31": [4.4, 12.35, 0.96], "O33": [4.86, 10.82, 9.06], "O34": [4.03, 13.89, 3.36], "O35": [4.28, 3.98, 9.46], "O36": [5.75, 10.57, 2.54], "O37": [5.97, 5.06, 7.65], "O38": [3.05, 1.39, 5.26], "O39": [2.05, 9.16, 2.55], "O40": [10.22, 9.49, 4.46], "O41": [1.69, 4.02, 5.05], "O42": [3.98, 6.07, 6.16], "O43": [-1.29, 7.13, 3.94], "O44": [10.31, 16.46, 0.43], "O45": [10.32, -0.02, 6.74], "O46": [4.84, 12.8, 12.93], "O47": [3.12, 0.57, 7.92], "O49": [1.67, 11.29, 5.71], "O51": [3.95, 3.28, 6.93], "O53": [7.51, 12.05, 13.52], "O54": [3.25, 11.95, 10.95], "O55": [2.71, 14.35, 12.17], "O56": [1.11, 12.11, 12.37], "O57": [5.9, 14.61, 10.73], "O58": [0.06, 15.46, 9.23], "O59": [2.39, 11.37, 8.38], "O60": [0.65, 11.55, 3.22], "O61": [1.34, 10.13, 0.23], "O62": [8.23, 0.91, 8.66], "O64": [7.98, 1.1, 5.95], "O65": [1.67, 7.51, 6.56], "O68": [9.01, 12.45, 6.67], "O69": [6.42, 13.16, 2.4], "O70": [5.68, 7.73, 1.74], "O71": [1.97, 5.1, 7.65], "O72": [2.38, 8.35, -0.92], "O73": [3.29, 6.47, 13.33], "O74": [4.18, 3.33, 4.03], "O75": [3.03, 6.99, 1.12], "O76": [0.74, 6.92, 9.29], "O77": [-0.16, 5.76, 6.07], "O78": [6.3, 13.98, 6.52], "O79": [-0.81, 3.21, 6.27], "O80": [7.57, 10.02, 9.27], "O81": [7.91, 13.69, 4.59], "W82": [-0.4, 1.56, 7.26], "W84": [9.35, 14.98, 4.34], "W86": [2.99, 12.75, 12.57], "W87": [1.74, 8.39, 0.96], "W88": [5.54, 3.8, 10.73], "W90": [6.32, 0.81, 9.51], "W92": [3.11, 7.09, 4.84], "W93": [9.84, 10.73, 5.78], "W94": [0.16, 10.62, 12.02], "W95": [-0.13, 7.5, 5.1], "W96": [6.09, 9.41, 1.19], "W97": [2.09, 7.14, 8.29], "W99": [3.06, 10.36, 9.84], "W100": [4.11, 1.36, 6.83], "W101": [1.77, 10.62, 4.06], "W102": [4.94, 12.37, 2.68], "W103": [9.78, 13.9, 7.6], "W104": [0.77, 4.23, 6.45], "W105": [4.28, 4.95, 7.67], "W106": [4.63, 6.06, 1.38], "W107": [7.04, 12.4, 5.62], "Cr108": [0.95, 11.93, 7.4]}}, {"charge": "−4", "unpaired_electrons": 2, "carriers": "some trapped elsewhere in the film", "lowest_of_the_charges_tried_at_fermi_levels": "above 3.26 eV", "formation_energy_in_r2scan_ev": 11.51, "correction_included_in_hse06_ev": 0.41, "bonds_of_the_added_Cr": "O at 1.83, O at 1.95, O at 1.98, O at 2.01, O at 2.07, O at 2.13 Å", "atoms_with_most_spin": [{"atom": "Cr108", "spin": 2.73}, {"atom": "W100", "spin": -0.43, "from_the_added_atom_angstrom": 5.4, "bonds": "O at 1.67, O at 1.89, O at 1.94, O at 1.94, O at 1.96 Å"}, {"atom": "W105", "spin": -0.12, "from_the_added_atom_angstrom": 7.7, "bonds": "O at 1.69, O at 1.84, O at 1.92, O at 1.93, O at 2.03, O at 2.33 Å"}], "other_minima": [{"uncorrected_energy_over_this_in_hse06_ev": 0.04, "unpaired_electrons": 4}], "unpaired_electrons_tried_in_either_method": [0, 2, 4], "starts": {"HSE06": 6, "r²SCAN": 27}, "largest_force_ev_per_angstrom": 0.038, "relaxed_positions_of_atoms_that_moved_over_0.15_angstrom": {"O1": [4.04, 6.58, 3.46], "O2": [7.73, 9.42, 0.65], "O3": [9.35, 2.45, 4.23], "O4": [1.15, 2.59, 7.47], "O5": [6.8, 2.63, -1.28], "O6": [10.62, 13.8, 4.42], "O8": [6.35, 5.27, 11.07], "O9": [0.51, 9.13, 4.61], "O10": [8.1, 1.11, 2.06], "O11": [3.74, 6.39, 8.81], "O12": [8.12, 11.04, 4.96], "O13": [7.46, 13.06, 9.04], "O14": [9.71, 9.8, 7.15], "O15": [6.82, 2.6, 10.21], "O16": [5.63, 1.61, 8.0], "O17": [5.09, 10.01, -0.15], "O19": [3.94, 9.27, 10.84], "O20": [3.39, 11.29, 3.48], "O21": [6.02, 5.15, 2.61], "O22": [-1.22, 11.01, 11.03], "O23": [11.38, 11.6, 5.73], "O25": [0.25, 7.6, 1.0], "O26": [1.45, 6.73, 4.17], "O27": [1.37, 10.22, 10.66], "O28": [3.37, 8.8, 4.92], "O29": [1.37, 13.89, 7.24], "O30": [5.66, 12.05, 4.65], "O31": [4.46, 12.31, 0.98], "O32": [6.63, 11.48, 7.21], "O33": [4.87, 10.87, 9.07], "O34": [4.08, 13.85, 3.33], "O35": [4.33, 4.0, 9.46], "O36": [5.82, 10.52, 2.5], "O37": [5.98, 5.09, 7.59], "O38": [3.0, 1.37, 5.24], "O39": [2.06, 9.14, 2.54], "O40": [10.23, 9.48, 4.46], "O41": [1.69, 4.03, 5.04], "O42": [3.97, 6.1, 6.15], "O43": [-1.29, 7.14, 3.93], "O44": [10.31, 16.46, 0.4], "O45": [10.34, -0.02, 6.74], "O46": [4.85, 12.8, 12.93], "O47": [3.05, 0.59, 7.96], "O49": [1.69, 11.29, 5.71], "O51": [3.96, 3.29, 6.96], "O53": [7.53, 12.06, 13.55], "O54": [3.26, 11.95, 10.97], "O55": [2.72, 14.36, 12.21], "O56": [1.12, 12.12, 12.38], "O57": [5.93, 14.59, 10.75], "O58": [0.08, 15.47, 9.25], "O59": [2.39, 11.39, 8.39], "O60": [0.7, 11.55, 3.21], "O61": [1.34, 10.12, 0.23], "O62": [8.25, 0.91, 8.68], "O64": [8.01, 1.13, 5.97], "O65": [1.66, 7.52, 6.54], "O68": [9.0, 12.48, 6.69], "O69": [6.49, 13.13, 2.41], "O70": [5.68, 7.7, 1.7], "O71": [1.97, 5.11, 7.64], "O72": [2.4, 8.35, -0.92], "O73": [3.26, 6.42, 13.32], "O74": [4.17, 3.31, 4.03], "O75": [3.02, 6.96, 1.11], "O76": [0.76, 6.94, 9.29], "O77": [-0.17, 5.76, 6.05], "O78": [6.24, 13.94, 6.49], "O79": [-0.81, 3.23, 6.28], "O80": [7.57, 9.98, 9.31], "O81": [7.94, 13.72, 4.61], "W82": [-0.41, 1.57, 7.26], "W84": [9.35, 14.99, 4.34], "W86": [3.02, 12.75, 12.61], "W87": [1.74, 8.38, 0.95], "W88": [5.57, 3.81, 10.75], "W90": [6.33, 0.82, 9.5], "W92": [3.11, 7.1, 4.83], "W93": [9.83, 10.74, 5.75], "W94": [0.18, 10.63, 12.03], "W95": [-0.12, 7.5, 5.09], "W96": [6.1, 9.36, 1.14], "W97": [2.1, 7.17, 8.28], "W99": [3.07, 10.39, 9.85], "W100": [4.05, 1.36, 6.86], "W101": [1.81, 10.61, 4.06], "W102": [5.02, 12.33, 2.73], "W103": [9.8, 13.91, 7.61], "W104": [0.78, 4.24, 6.44], "W105": [4.29, 4.96, 7.67], "W106": [4.61, 6.02, 1.37], "W107": [7.04, 12.44, 5.68], "Cr108": [0.95, 11.93, 7.4]}}]}